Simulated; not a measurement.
{"title": "N₂H₄(g) + H* → N₂H₃* + H₂(g), at a surface Al atom on H-covered AlN(0001)", "sort": "exchange with a surface group", "process": "epitaxy on AlN from the vapour, or its doping, pretreatment or contamination", "equation": "N₂H₄(g) + H* → N₂H₃* + H₂(g)", "surface": "H-covered AlN(0001): the face that ends in Al. Three top atoms in four bear H. The site is two neighbouring top atoms (Al and Al), which each bear H. The step takes place at the first of those two atoms. In the equation, * marks a group on the surface.", "molecules": ["hydrazine"], "series": [{"series": "exchange with a surface group, as the reaction changes (crystal: AlN; face: (0001); cover of the other sites: H; other atom's group: H; at a surface Al atom, with one top atom in four uncovered)", "what_changes": "the reaction", "here": "N₂H₄(g) + H* → N₂H₃* + H₂(g)"}, {"series": "exchange with a surface group, as the crystal changes (reaction: N₂H₄(g) + H* → N₂H₃* + H₂(g); face: (0001); cover of the other sites: H; other atom's group: H)", "what_changes": "the crystal", "here": "AlN, at a surface Al atom, with one top atom in four uncovered"}], "method": {"slab": "The slab has 8 atomic layers, and was built at the bulk's r²SCAN+rVV10 lattice constants. Its lowest two layers are held, as is the underside's ending of H on three dangling bonds in four and BF₃ on the fourth. The top's reconstruction and cover were chosen, and weren't tested against others. For this record DFT relaxed all but the 45 held atoms of the slab's 126 (Al₄₈B₃N₄₈H₁₈F₉), in a periodic cell of 10.75 by 10.75 Å at 120° (1.00 nm²) that is 27.5 Å high. Any DFT that went into making the slab beforehand, as for its lattice constants, was done in our DFT code, another plane-wave PAW code.", "dft": "Plane-wave PAW DFT in VASP 6.6.1, with a cutoff of 500 eV, a 2×2 mesh of k-points shifted from Γ by 0.5 and 0.5 of a step, Gaussian smearing of 0.02 eV and a dipole correction. Each gas is one molecule in a box, at the same cutoff. The PAW datasets are VASP's Al, B_GW, F_GW_new, H_GW and N_GW_new, whose projectors are applied in real space on slabs. Structures were converged on r²SCAN+rVV10's own forces, to 0.03 eV/Å unless a doubt says otherwise, by our optimiser, in which a learned potential only chooses the next point. Each energy is then a single point from a fresh start, with its total moment held at a whole number. Where a closed shell on a slab had orbitals that polarise easily, or a narrow gap, a start with opposed moments was tried too, and a triplet if that won, if the gap was narrow or, in r²SCAN+rVV10, if one atom had filled and empty levels close together. A molecule with a small gap was tried at other total moments. Other methods began from r²SCAN+rVV10's moments, and on a slab kept an open shell's total. The lowest state is given, and that search can miss a lower one. The values in HSE06-D3(BJ), rev-vdW-DF2 and RPBE are such single points on r²SCAN+rVV10's structures, and not those methods' own minima or saddles. RPBE has no dispersion term, so can put a state that dispersion binds, as it does a large adsorbed molecule, far too high. Short launches in RPBE start each run, seed its spins, and print the charges of r²SCAN+rVV10's orbitals, which they then hold still. Their energies and forces, of which VASP can warn, aren't used.", "search": "Paths were searched with the potential PET-MAD (PET-MAD-S 1.6, learned from r²SCAN without spin), with D3(BJ) added. From 1 choice of reacting atoms it relaxed 112 poses with the bonds half made, tried to climb from 16 of them to saddles, and drove the bonds from 10 other starts, and found 22 paths, repeats included. 3 of the lowest paths were then tried in DFT. The record gives one that runs downhill from the gas if there is one, and otherwise the lowest, preferring those without side reactions. Each saddle has a negative curvature in DFT, and was followed down on both sides. A lower path, or another reaction altogether, may exist. Any barrier between the gas and the path's start wasn't searched for in DFT.", "zero_point_terms": "They are harmonic, from the vibrations of 11 atoms at and around the reacting bonds, with all the others held. Each is for r²SCAN+rVV10's own states, and needn't suit a method whose value is between others. DFT's are from central differences of 0.03 Å, which soften the turning of an X–H, so that a free H₂'s or HF's reads up to about 200i cm⁻¹. "}, "known_errors": ["This sort of step hasn't been checked against measurements. Where 17 of our saddles' energies from the gas were set against experiments, mostly for small molecules on silicon and metals, r²SCAN+rVV10 was off by 0.38 eV on average (70% of their mean size), and too low in 16. On the same structures the error was 0.30 eV (55%) in rev-vdW-DF2, 0.28 eV (51%) in RPBE. These checks, and any counts of repeated searches, are from calculations in our DFT code, another code. On our DFT code's structures for 81 cases, VASP's barriers and energies differed from that code's by a mean 0.016 eV in r²SCAN+rVV10 (1.4% of their mean size), by 0.009 eV or less in HSE06-D3(BJ) and RPBE (under 1%), and by 0.031 eV in rev-vdW-DF2 (3%). In the 38 quickest of 64 cases that were repeated whole, r²SCAN+rVV10's values differed by a median 0.013 eV (1%). But three of those searches ended with another path or site, and had values up to fourfold, or 1.5 eV, apart.", "In 94 random steps of this kind, a second search with two to four times the tries found a path more than 0.1 eV lower, or one with no barrier, in 6, where barriers averaged 1.0 eV. Six slower ones hadn't ended, and neither search can find a mechanism that wasn't among its routes.", "In our DFT code, a finer k-mesh moved barriers and reaction energies by under 0.01 eV on average (under 1%), and by 0.17 eV at most.", "Energies are electronic ones, extrapolated to no smearing, with no zero-point, thermal or entropy terms and no spin–orbit coupling. They hold for this slab and coverage, and the slab's size wasn't varied for this case."], "doubts": ["Some of these results are doubtful; see the notes after them."], "reacting_bonds": {"site_and_mechanism": "the molecule's H atom bonds to the surface group's H atom, and the rest of the molecule stays on the surface", "bonds_to_form": ["H129–H125"], "bonds_to_break": ["N128–H129", "Al6–H125"], "pairs_that_the_search_drew_together": ["N128–Al6"]}, "outcome": "One saddle was found on the path.", "values": [{"quantity": "barrier", "definition": "The energy of the saddle less that of the path's start.", "eV": {"r²SCAN+rVV10": 0.54, "HSE06-D3(BJ)": 0.59, "rev-vdW-DF2": 0.51, "RPBE": 0.51}, "agreement": "The slab's 3 methods with dispersion span 0.08 eV, or 15% of r²SCAN+rVV10's value.", "zero_point_term_to_add_eV": {"r²SCAN+rVV10": -0.11}}, {"quantity": "saddle's energy from the gas", "definition": "The energy of the saddle less that of the reactants apart. It's negative where the saddle lies below the gas's level.", "eV": {"r²SCAN+rVV10": -3.04, "HSE06-D3(BJ)": -2.87, "rev-vdW-DF2": -2.78, "RPBE": -1.87}, "agreement": "The slab's 3 methods with dispersion agree on the sign, and span 0.26 eV, or 9% of r²SCAN+rVV10's value. RPBE, without dispersion, has the same sign as r²SCAN+rVV10.", "zero_point_term_to_add_eV": {"r²SCAN+rVV10": 0.02}}, {"quantity": "reverse barrier", "definition": "The energy of the saddle less that of the path's end.", "eV": {"r²SCAN+rVV10": 0.61, "HSE06-D3(BJ)": 0.59, "rev-vdW-DF2": 0.62, "RPBE": 0.61}, "agreement": "The slab's 3 methods with dispersion span 0.03 eV, or 5% of r²SCAN+rVV10's value.", "zero_point_term_to_add_eV": {"r²SCAN+rVV10": 0.02}}, {"quantity": "adsorption energy", "definition": "The energy of the path's start less that of the reactants apart. It's negative where the gas binds. The value includes a change of the surface's own, in which Al7–H120 parted. Only places near the reacting sites were searched.", "eV": {"r²SCAN+rVV10": -3.57, "HSE06-D3(BJ)": -3.46, "rev-vdW-DF2": -3.29, "RPBE": -2.37}, "agreement": "The slab's 3 methods with dispersion agree on the sign, and span 0.28 eV, or 8% of r²SCAN+rVV10's value. RPBE, without dispersion, has the same sign as r²SCAN+rVV10.", "zero_point_term_to_add_eV": {"r²SCAN+rVV10": 0.13}}, {"quantity": "reaction energy", "definition": "The energy of the products apart less that of the reactants apart. It's negative where the step releases energy. The surface after was relaxed from this path's end, and may not be in its lowest form.", "eV": {"r²SCAN+rVV10": -3.28, "HSE06-D3(BJ)": -3.08, "rev-vdW-DF2": -3.11, "RPBE": -2.4}, "agreement": "The slab's 3 methods with dispersion agree on the sign, and span 0.20 eV, or 6% of r²SCAN+rVV10's value. RPBE, without dispersion, has the same sign as r²SCAN+rVV10.", "zero_point_term_to_add_eV": {"r²SCAN+rVV10": -0.12}}, {"quantity": "reaction energy before anything leaves", "definition": "The energy of the path's end less that of the reactants apart.", "eV": {"r²SCAN+rVV10": -3.64, "HSE06-D3(BJ)": -3.46, "rev-vdW-DF2": -3.4, "RPBE": -2.48}, "agreement": "The slab's 3 methods with dispersion agree on the sign, and span 0.24 eV, or 7% of r²SCAN+rVV10's value. RPBE, without dispersion, has the same sign as r²SCAN+rVV10.", "zero_point_term_to_add_eV": {"r²SCAN+rVV10": -0.01}}, {"quantity": "desorption energy of what leaves", "definition": "The energy of the products apart less that of the path's end. It includes the surface's relaxation afterwards, and no barrier to it was searched for.", "eV": {"r²SCAN+rVV10": 0.36, "HSE06-D3(BJ)": 0.37, "rev-vdW-DF2": 0.29, "RPBE": 0.08}, "agreement": "The slab's 3 methods with dispersion agree on the sign, and span 0.08 eV, or 22% of r²SCAN+rVV10's value. RPBE, without dispersion, has the same sign as r²SCAN+rVV10.", "zero_point_term_to_add_eV": {"r²SCAN+rVV10": -0.12}}], "rate_constants": {"about": "log₁₀ of rates in s⁻¹ over one saddle at one site, by harmonic transition-state theory. Each takes its method's energies, and r²SCAN+rVV10's quantum vibrations of the atoms that the zero-point terms cover, with those under 50 cm⁻¹ raised to that. The spread is that of the methods with dispersion. It isn't the whole error, since tunnelling, other paths, anharmonic motion and the other atoms' entropy are left out. None is given where a barrier is too low for the theory, or from a molecule that the method binds by under 3kT. They haven't been checked against measurements, and aren't rates of growth or etching.", "tables": [{"of": "From the path's start over the saddle. The molecule can desorb instead, so this doesn't rank gases by how readily they react.", "rates": [{"celsius": 1100, "log10_per_second": {"r²SCAN+rVV10": 11.5, "HSE06-D3(BJ)": 11.3, "rev-vdW-DF2": 11.6, "RPBE": 11.6}, "spread_in_decades": 0.3}, {"celsius": 1350, "log10_per_second": {"r²SCAN+rVV10": 11.7, "HSE06-D3(BJ)": 11.6, "rev-vdW-DF2": 11.8, "RPBE": 11.8}, "spread_in_decades": 0.2}, {"celsius": 1600, "log10_per_second": {"r²SCAN+rVV10": 12.0, "HSE06-D3(BJ)": 11.8, "rev-vdW-DF2": 12.0, "RPBE": 12.0}, "spread_in_decades": 0.2}]}]}, "notes": ["HSE06-D3(BJ)'s exact exchange is on VASP's coarser grid (PRECFOCK = Fast). "], "states": {"about": "All of these are r²SCAN+rVV10's, unless a key names another method. An atom's number is its place in the cell, and a bonded neighbour is any atom within about 1.3 times the sum of the covalent radii, which at a saddle can be a mere contact. Energies count from the surface before the step, with any arriving gas far away. An imaginary wavenumber is from DFT's curvature along a direction that the optimiser's model gave, so its size is roughly a lower limit. Stiff vibrations are the harmonic ones above 1300 cm⁻¹, of the atoms around the reacting bonds alone. A slab's gap and edges are those of the whole thin slab at its k-points, surface states and underside included, so they aren't the material's own. Those points omit Γ, so they can overstate even the slab's gap, and serve only to compare states. Where a molecule has no bound empty level, its LUMO is a state of its box. The dipole is the whole cell's, and is positive where its positive end is on top. Bader's charges are from VASP's smooth valence density, in basins that critic2 found, and in tests lay up to 0.23 e from those of our DFT code (about 6% of Si's, and 10% of H's). ", "in_order": [{"state": "the surface before the step", "is": "a minimum", "lengths_Å": {"Al6–H125": 1.58}, "stiff_vibrations_per_cm": [1952], "bonded_neighbours_Å": {"Al6": "H125 1.58, N17 1.91, N16 1.93, N20 1.93", "H125": "Al6 1.58"}, "bader_charges_e": {"Al6": 2.34, "H125": -0.71}, "gap_eV": {"r²SCAN+rVV10": 4.03, "HSE06-D3(BJ)": 4.84}, "band_edges_from_the_vacuum_eV": {"r²SCAN+rVV10": {"highest_filled": -8.14, "lowest_empty": -4.11}, "HSE06-D3(BJ)": {"highest_filled": -8.65, "lowest_empty": -3.81}}, "dipole_e_Å": -0.37}, {"state": "the arriving gas", "is": "a molecule of N₂H₄", "lengths_Å": {"N128–H129": 1.01}, "stiff_vibrations_per_cm": [1331, 1667, 1681, 3417, 3431, 3526, 3533], "bonded_neighbours_Å": {"N128": "H129 1.01, H130 1.02, N127 1.44", "H129": "N128 1.01"}, "bader_charges_e": {"N128": -0.8, "H129": 0.41}, "homo_lumo_gap_eV": {"r²SCAN+rVV10": 5.73, "HSE06-D3(BJ)": 6.29}}, {"state": "the path's start", "is": "a minimum", "energy_eV": -3.57, "lengths_Å": {"H129–H125": 1.75, "N128–H129": 1.04, "Al6–H125": 1.61, "N128–Al6": 3.18}, "stiff_vibrations_per_cm": [1434, 1540, 1555, 1789, 3170, 3202, 3420, 3422], "bonded_neighbours_Å": {"Al6": "H125 1.61, N16 1.89, N20 1.89, N17 1.90", "H125": "Al6 1.61", "N128": "H130 1.02, H129 1.04, N127 1.48, Al7 2.07", "H129": "N128 1.04"}, "bader_charges_e": {"Al6": 2.36, "H125": -0.73, "N128": -1.04, "H129": 0.52, "sum over the atoms from the gas": -0.03}, "gap_eV": {"r²SCAN+rVV10": 4.35, "HSE06-D3(BJ)": 5.18}, "dipole_e_Å": 0.53, "other_bonds_since_the_reactants": "Al5–H120, Al7–N128 and Al10–N127 formed, and Al7–H120 parted"}, {"state": "the saddle", "is": "a saddle", "energy_eV": -3.04, "lengths_Å": {"H129–H125": 0.82, "N128–H129": 1.8, "Al6–H125": 1.86, "N128–Al6": 3.0}, "angles_deg": {"N128–H129–H125": 170, "Al6–H125–H129": 84}, "imaginary_wavenumber_per_cm": 228, "stiff_vibrations_per_cm": [1392, 1404, 1589, 3191, 3218, 3413, 3474], "bonded_neighbours_Å": {"Al6": "N17 1.84, N20 1.84, N16 1.85, H125 1.86, H129 1.95", "H125": "H129 0.82, Al6 1.86", "N128": "H130 1.02, N127 1.47, Al7 1.93", "H129": "H125 0.82, Al6 1.95"}, "bader_charges_e": {"Al6": 2.39, "H125": -0.27, "N128": -1.08, "H129": 0.18}, "gap_eV": {"r²SCAN+rVV10": 4.26, "HSE06-D3(BJ)": 5.08}, "dipole_e_Å": 0.41, "other_bonds_since_the_reactants": "Al5–H120, Al7–N128 and Al10–N127 formed, and Al7–H120 parted"}, {"state": "the path's end", "is": "a minimum", "energy_eV": -3.64, "lengths_Å": {"H129–H125": 0.77, "N128–H129": 4.55, "Al6–H125": 3.77, "N128–Al6": 2.08}, "stiff_vibrations_per_cm": [1353, 1595, 3324, 3410, 3432, 4066], "bonded_neighbours_Å": {"Al6": "N17 1.85, N20 1.86, N16 1.92, N128 2.08", "H125": "H129 0.77", "N128": "H130 1.02, N127 1.47, Al6 2.08, Al7 2.10", "H129": "H125 0.77"}, "bader_charges_e": {"Al6": 2.4, "H125": -0.02, "N128": -1.18, "H129": 0.01}, "gap_eV": {"r²SCAN+rVV10": 4.56, "HSE06-D3(BJ)": 5.34}, "dipole_e_Å": 0.57, "other_bonds_since_the_reactants": "Al5–H120, Al7–N128 and Al10–N127 formed, and Al7–H120 parted"}, {"state": "the surface after the step", "is": "a minimum", "lengths_Å": {"N128–Al6": 2.08}, "stiff_vibrations_per_cm": [1354, 1595, 3325, 3408, 3430], "bonded_neighbours_Å": {"Al6": "N17 1.85, N20 1.86, N16 1.92, N128 2.08", "N128": "H130 1.02, N127 1.47, Al6 2.08, Al7 2.10"}, "bader_charges_e": {"Al6": 2.4, "N128": -1.19}, "gap_eV": {"r²SCAN+rVV10": 4.25, "HSE06-D3(BJ)": 5.06}, "band_edges_from_the_vacuum_eV": {"r²SCAN+rVV10": {"highest_filled": -6.98, "lowest_empty": -2.73}, "HSE06-D3(BJ)": {"highest_filled": -7.48, "lowest_empty": -2.42}}, "dipole_e_Å": 0.43, "other_bonds_since_the_reactants": "Al5–H120, Al7–N128 and Al10–N127 formed, and Al7–H120 parted"}, {"state": "the leaving gas", "is": "a molecule of H₂", "lengths_Å": {"H129–H125": 0.74}, "stiff_vibrations_per_cm": [4380], "bonded_neighbours_Å": {"H125": "H129 0.74", "H129": "H125 0.74"}, "bader_charges_e": {"H125": 0.0, "H129": 0.0}, "homo_lumo_gap_eV": {"r²SCAN+rVV10": 10.86, "HSE06-D3(BJ)": 11.46}}]}, "structures": {"about": "Positions in Å of the reacting groups and the atoms that hold them, with the vacuum along +z. The slab is periodic in its plane, so two bonded atoms may be printed a cell apart. The minima and saddles are r²SCAN+rVV10's.", "the path's start": "Al6 3.59 3.09 16.09; Al7 0.94 4.69 15.95; Al10 3.55 6.17 15.95; N16 4.49 1.56 15.45; N17 1.80 3.11 15.45; N20 4.47 4.64 15.45; H125 3.54 3.12 17.70; N127 2.85 5.85 17.87; N128 1.70 4.93 17.86; H129 2.09 4.00 18.12; H130 1.03 5.23 18.57; H131 2.46 6.77 18.14; H132 3.52 5.53 18.57", "the saddle": "Al6 3.56 3.11 15.89; Al7 0.99 4.69 16.07; Al10 3.54 6.21 15.99; N16 4.48 1.56 15.44; N17 1.78 3.10 15.42; N20 4.46 4.66 15.46; H125 3.72 2.89 17.73; N127 2.91 5.90 17.85; N128 1.94 4.81 17.75; H129 3.10 3.43 17.76; H130 1.48 4.70 18.66; H131 2.44 6.76 18.18; H132 3.64 5.65 18.53", "the path's end": "Al6 3.46 3.22 15.99; Al7 1.03 4.63 15.98; Al10 3.58 6.21 15.94; N16 4.42 1.63 15.54; N17 1.74 3.04 15.32; N20 4.48 4.66 15.40; H125 3.90 0.02 17.92; N127 3.22 5.59 17.79; N128 2.50 4.35 17.45; H129 3.15 -0.14 17.91; H130 2.23 3.88 18.32; H131 2.62 6.21 18.33; H132 4.08 5.37 18.32"}, "notes_on_the_results": {"doubts": ["By the path's end, Al5–H120 formed too. The equation doesn't show that, and the energies include it."]}, "run_times": ["relaxations with the learned potential PET-MAD and D3(BJ) (126 atoms): 49 s on 8 vCPUs (AMD EPYC).", "search for the step's paths with the learned potential PET-MAD and D3(BJ) (132 atoms): 3,678 s on 16 vCPUs (AMD EPYC).", "r²SCAN+rVV10 relaxation in VASP, with the learned potential PET-MAD choosing the steps, 3 runs (126 to 132 atoms): 355 to 524 s each on 32 vCPUs (AMD EPYC).", "r²SCAN+rVV10 single point in VASP, after a rough start in RPBE, 6 runs (126 to 132 atoms): 369 to 537 s each on 32 vCPUs (AMD EPYC, Intel Xeon).", "r²SCAN+rVV10 relaxation of a molecule in VASP, with the learned potential PET-MAD choosing the steps, 2 runs (2 to 6 atoms): 62 to 156 s each on 8 vCPUs (AMD EPYC, Intel Xeon).", "r²SCAN+rVV10 single point of a molecule in VASP, after a rough start in RPBE, 2 runs (2 to 6 atoms): 86 to 120 s each on 8 vCPUs (AMD EPYC, Intel Xeon).", "r²SCAN+rVV10 search for saddles and their ends in VASP, with the learned potential PET-MAD choosing the steps (132 atoms): 9,825 s on 32 vCPUs (AMD EPYC).", "rev-vdW-DF2 single point of a molecule in VASP, after a rough start in RPBE, 2 runs (2 to 6 atoms): 33 to 38 s each on 8 vCPUs (AMD EPYC).", "RPBE single point of a molecule in VASP, after a rough start in RPBE, 2 runs (2 to 6 atoms): 17 to 25 s each on 8 vCPUs (AMD EPYC, Intel Xeon).", "HSE06-D3(BJ) single point of a molecule in VASP, after a rough start in RPBE, 2 runs (2 to 6 atoms): 21 to 34 s each on 8 vCPUs (AMD EPYC, Intel Xeon).", "rev-vdW-DF2 single point in VASP, after a rough start in RPBE, 5 runs (126 to 132 atoms): 259 to 368 s each on 16 vCPUs (AMD EPYC, Intel Xeon).", "RPBE single point in VASP, after a rough start in RPBE, 5 runs (126 to 132 atoms): 307 to 374 s each on 16 vCPUs (AMD EPYC).", "HSE06-D3(BJ) single point in VASP, after a rough start in RPBE, 5 runs (126 to 132 atoms): 1,283 to 2,289 s each on 32 vCPUs (AMD EPYC, Intel Xeon).", "r²SCAN+rVV10 force constants by finite differences in VASP, 5 runs (126 to 132 atoms): 5,094 to 8,335 s each on 32 vCPUs (AMD EPYC).", "r²SCAN+rVV10 force constants by finite differences in VASP, 2 runs (2 to 6 atoms): 220 to 893 s each on 8 vCPUs (AMD EPYC, Intel Xeon)."]}